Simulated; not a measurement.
{"formula": "BaScTe2F", "space_group": "P4/mmm", "property": "relaxed structure and formation energy", "method": {"name": "r²SCAN+rVV10", "program": "dft"}, "notes": ["A learned potential took the relaxation's first steps, and DFT finished it. No distortion of lower symmetry was looked for, except any that an order of spins or orbitals brings, so the crystal may be unstable against one.", "The values with spin–orbit coupling rest on a further run, with no atom moved. All the others leave it out.", "The hull is built from a list of measured and predicted phases of these elements, in the same method. Most of those were relaxed by a learned potential and then loosely by DFT, which in a few left the potential's cell as it was.", "In our tests the cohesive energies of 22 transition metals missed by 0.4 eV per atom on average, and a compound carries its elements' errors in proportion.", "Our list of phases has no other structure of this formula, so none was compared."], "caution": "Some of these results are doubtful; see the notes after them.", "structure": {"cell": {"a": 5.786, "c": 4.179}, "sites": [["Ba", "1a", 0, 0, 0], ["Sc", "1d", 0.5, 0.5, 0.5], ["Te", "2e", 0, 0.5, 0.5], ["F", "1c", 0.5, 0.5, 0]], "relaxed_in": "r²SCAN+rVV10", "before_relaxation": {"source": "a calculated one from the Alexandria database", "space_group": "P4/mmm", "cell": {"a": 5.835, "c": 4.238}, "sites": [["Ba", "1a", 0, 0, 0], ["Sc", "1d", 0.5, 0.5, 0.5], ["Te", "2e", 0, 0.5, 0.5], ["F", "1c", 0.5, 0.5, 0]]}}, "values": {"formation_energy_eV_per_atom": -2.427, "energy_above_hull_meV_per_atom": 55, "cohesive_energy_eV_per_atom": 4.89, "band_gap_eV": 0.46, "gap_is_direct": true, "least_direct_gap_eV": 0.46, "density_g_per_cm3": 5.42, "volume_Å3_per_atom": 27.99, "magnetic_order": "none", "formation_energy_with_spin_orbit_eV_per_atom": -2.422, "band_gap_with_spin_orbit_eV": 0.44, "least_direct_gap_with_spin_orbit_eV": 0.44, "dimensions_of_bonding": 3, "is_polar": false, "nearest_neighbours_Å": {"Sc–F": 2.09, "Sc–Te": 2.89, "Ba–Te": 3.57}, "neighbours": {"Ba": "8 Te at 3.57 Å [BaTe₈ cube]", "Sc": "2 F at 2.09 Å (180° apart) and 4 Te at 2.89 Å [ScF₂Te₄ octahedron]", "Te": "2 Sc at 2.89 Å (180° apart) and 4 Ba at 3.57 Å", "F": "2 Sc at 2.09 Å (180° apart)"}, "lowest_mixture_of_other_formulas": [{"formula": "BaSc2Te4", "space_group": "Pnma", "share_of_atoms": 0.525, "formation_energy_eV_per_atom": -1.666, "structure_is_from": "the Materials Project"}, {"formula": "BaSc2F8", "space_group": "C2/m", "share_of_atoms": 0.275, "formation_energy_eV_per_atom": -4.31, "structure_is_by_analogy": true}, {"formula": "BaTe", "space_group": "Fm-3m", "share_of_atoms": 0.2, "formation_energy_eV_per_atom": -2.114, "structure_is_from": "the Materials Project"}], "energy_above_that_mixture_meV_per_atom": 55}, "notes_on_the_results": {"notes": ["With a gap as narrow as this crystal's, r²SCAN+rVV10 can put the wrong valley lowest, as it does in Ge.", "Through its 8 Te, Ba shares faces with 2 Ba, edges with 4 Ba and 8 Sc, and corners with 8 Ba. Through its 4 Te and 2 F, Sc shares edges with 8 Ba, and corners with 6 Sc (Sc–F/Te–Sc 180°).", "The formation energy is relative to bcc Ba, hcp Sc (ferromagnetic in r²SCAN+rVV10, unlike the real metal; the moments lower that metal by about 40 meV per Sc atom), trigonal Te and F₂ molecules.", "No moments survive from a start with parallel spins.", "The band gap is direct, at Γ.", "In r²SCAN+rVV10, a gap as narrow as this crystal's is often half the real one, or less."], "on_the_method": {"known_error": "On compounds with a large volume per atom in our tests, it missed measured formation enthalpies by 0.06 eV per atom and volumes by 1.7% on average. Its competing phases and elements may have used any of our builds. Put on one zero, their energies agreed within 0.13 meV per atom in nine of ten, but about one magnetic run in fifty ended in another state."}}, "run_times": {"relaxation_and_ground_state": ["The learned potential PET-MAD, first guess at the structure, which DFT may not use (5 atoms): 11 s on 4 vCPUs (AMD EPYC).", "r²SCAN+rVV10 single point, 4 runs (5 atoms): from 5 s (72 k-points) to 8 s (72 k-points, spin-polarised) on 4 vCPUs (AMD EPYC), summing to 27 s.", "r²SCAN+rVV10 relaxation (5 atoms, 175 k-points, 5 steps): 10 s on 4 vCPUs (AMD EPYC).", "r²SCAN+rVV10 single point with band energies, 2 runs (5 atoms, 160 k-points): 5 s (bands at 3 k-points) and 10 s (bands at 108 k-points) on 4 vCPUs (AMD EPYC).", "r²SCAN+rVV10+SOC single point with band energies (5 atoms, 72 k-points, bands at 10 k-points): 10 s on 4 vCPUs (AMD EPYC).", "Together these used 4.9 vCPU-minutes."]}}